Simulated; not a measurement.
{"formula": "Sr3WO6", "space_group": "P2_1/c", "property": "point defect", "of": {"defect": "Cl on O's site", "site": ["O", "4e", 0.2697, 0.7371, 0.4355]}, "method": {"name": "r²SCAN supercell at one k-point, searched from several starting structures in PBEsol, corrected for its size, and set against HSE06's band edges", "program": "VASP 6.6.1, with our DFT code for the band edges and the permittivity, and pydefect 0.10.1 for the correction"}, "notes": ["Charges from +1 to −1 were calculated, in a supercell of 80 atoms whose images lie 11.6 Å apart. There, at one mean-value k-point, away from Γ, VASP relaxed eleven defect structures with PBEsol, and then, with r²SCAN, the best at each charge that the defect held. A relaxation stops, often at its first step in the second functional, once it is predicted to gain under 4 meV more in the first or 8 meV in the second, and that gain is counted. One that runs out of steps may have up to 50 meV left. The size correction (after Kumagai and Oba) uses a static permittivity of 18 to 25 by axis. Of two sites it is on the one that is lowest at a charge of +1, by 0.21 eV in PBEsol. Its other charges were started only there, and on another site its levels may differ.", "The band edges are HSE06's, by our DFT code, 4.5 eV apart. Aligned by the mean electrostatic potential, HSE06's valence-band top lies 0.74 eV below r²SCAN's, and its conduction-band bottom 0.38 eV above r²SCAN's, whose gap is 3.41 eV with the supercell's settings. These values leave out spin–orbit coupling, which narrows the ground state's gap by 0.05 eV. Unless it is said below, a deep level stays put while those edges move, so its depth changes by that edge's shift.", "Only the nearest neighbours are listed, so longer bonds may be left out.", "The remaining notes are on the crystal's structure and ground state.", "In a wide-gap oxide of Ti, V, Nb, Ta, Mo or W, the gap in r²SCAN is typically 0 to 15% below the measured edge of absorption, by our tests."], "caution": "Some of these results are doubtful; see the notes after them.", "values": {"stable_charges": null, "transition_levels": null, "formation_energy_with_fermi_level_at_valence_band_top_eV": null, "formation_energy_with_fermi_level_in_mid_gap_eV": null}, "structure": {"cell": {"a": 5.821, "b": 6.07, "c": 10.18, "beta": 124.89}, "sites": [["Sr", "2a", 0, 0, 0], ["Sr", "4e", 0.2314, 0.0519, 0.7454], ["W", "2d", 0.5, 0, 0.5], ["O", "4e", 0.1858, 0.1731, 0.4552], ["O", "4e", 0.2697, 0.7371, 0.4355], ["O", "4e", 0.385, 0.0467, 0.2828]], "relaxed_in": "r²SCAN", "starting_structure": "a calculated one from the Materials Project"}, "ground_state": {"method": "r²SCAN", "program": "our DFT code", "energy_above_hull_meV_per_atom": 6, "magnetic_order": "none"}, "notes_on_the_results": {"notes": ["The defect's levels aren't settled, since at a charge of +1 the whole cell rearranged. Started from the same rearrangement, the perfect supercell gains nothing that matters in PBEsol, so the rearrangement is the defect's own, and reaches too far for this cell.", "The study goes on without counting those runs of the defect, so none of the numbers below is settled. As the Fermi level rises through the gap, the defect's charge goes from +1 to 0. (+1/0) lies 3.21 eV above the valence-band top and 1.32 eV below the conduction-band bottom: its electron traps itself on a single W (one with 1 Cl and 5 O neighbours). That comes from the closed shell's own orbital, counted from the band edge, which avoids the self-interaction that spreads such a carrier. This level moves with that edge, so HSE06's shift is no part of its depth.", "At a charge of +1, it has 1 W at 2.57 Å, 4 Sr at 2.72 to 2.99 Å and 4 O at 2.91 to 3.03 Å, where O had 1 W at 1.94 Å, 4 Sr at 2.48 to 3.08 Å and 4 O at 2.72 to 2.76 Å, and lies 0.3 Å off the site. At a charge of 0 the defect has the trapped electron. 71% of its orbital is on one W, with 24% in all on three O nearby. The W's 5 bonds to O, of 1.80 to 1.91 Å, change by between −0.01 and +0.11 Å, and its bond to Cl, of 2.57 Å, hardly changes.", "Formation energy, not settled: 0.54 eV with the Fermi level in mid-gap (−1.72 eV at the valence-band top and 1.48 eV at the conduction-band bottom), under the conditions of growth that favour the defect most, with chemical potentials, counted from the elements at 0 K, of −3.22 eV for Cl and −3.85 eV for O, in equilibrium with elemental W, solid Sr₄OCl₆ from the Materials Project and solid Sr₃WO₅Cl₂ (structure by analogy). Where the energy is below zero, the defect would form until it had moved the Fermi level.", "At a charge of 0 the defect can capture a hole from the valence-band top, which frees 3.21 eV. Its luminescence isn't settled, since its levels aren't, so these numbers are only for information. The atoms then move, by 12.1 amu^½ Å in mass-weighted distance, and give 0.75 eV to phonons, so the emission peaks at 2.45 eV. Of that relaxation, 0.34 eV is the correction for the cell's size, mostly for the ions' polarisation beyond it. The motion and its forces are only those within the cell. By the forces that set off that motion, the phonons' mean energy is 91 meV, and so the Huang–Rhys factor is 8.3. That makes the band 0.62 eV wide at half its height in the cold, and 0.64 eV at 300 K. The two states' parabolas cross 2.0 eV up, which is the classical barrier to capture without light. Any error in HSE06's gap passes into these energies.", "At a charge of +1 at least one starting structure didn't settle, or rearranged the whole cell, and is left out. It didn't settle on every site, so a lower one may have been missed. At a charge of −1 the extra electrons spread widely from each of the search's usual starting structures that settled in PBEsol, whose conduction band lies too low. So three distorted starting structures were relaxed again at a k-point where that band lies 0.09 eV higher. None gave a settled structure with those electrons localised in the gap. A DX centre isn't ruled out.", "These further numbers aren't settled. Another state at a charge of +1 isn't counted, since the whole cell rearranged. If it is counted, then by r²SCAN's own states, at +1, without the trapped one, the charge is +1 throughout the gap. The formation energy in mid-gap is then −0.17 eV, under the conditions of growth that favour the defect most.", "The remaining notes are on the crystal's structure and ground state.", "The crystal lies 6 meV per atom above another structure of this formula, one from the Materials Project in space group P1."], "on_the_method": {"known_error": "Twenty donors' levels were 0.15 eV from measured ones on average, but the seven deeper than 0.1 eV were 0.4 off and the worst 1.4; formation energies were 0.5 eV off for Schottky and Frenkel pairs, nearly all in halides, and a like calculation of neutral oxygen vacancies was 0.8 eV off."}}, "run_times": {"this_property": ["Our DFT code, r²SCAN single point (20 atoms, 36 k-points): 14 s on 4 vCPUs (AMD EPYC).", "Our DFT code, HSE06 single point with band energies (20 atoms, 24 k-points, bands at 5 k-points): 94 s on 16 vCPUs (AMD EPYC).", "Our DFT code, r²SCAN single point with band energies (20 atoms, 64 k-points, bands at 4 k-points): 21 s on 4 vCPUs (AMD EPYC).", "Our DFT code, r²SCAN DFPT Γ-point phonons, permittivity and Born charges with their ground state (20 atoms, 36 k-points, further k-points of its own for the field's response): 51 s on 16 vCPUs (AMD EPYC).", "pydefect, finite-size charge corrections, 14 runs: 2 to 3 s each on 4 vCPUs (AMD EPYC), summing to 29 s.", "Its runs, timed or not, include those on the perfect crystal, and any on an element, but not those behind its hull of competing phases."]}}